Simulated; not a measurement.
{"material": "PbSnO₃/KTa₀.₂₅Nb₀.₇₅O₃ on PbSnO₃(001)", "family": "junctions of perovskite oxides", "design": {"substrate": "PbSnO3", "face": "001", "first": "PbSnO3", "second": "KTa0.25Nb0.75O3"}, "junction": "PbSnO₃/KTa₀.₂₅Nb₀.₇₅O₃ on PbSnO₃(001)", "structure": "perovskite", "substrate": "PbSnO₃", "face": "(001)", "method": {"program": "dft", "version": "0.2.0 for most permittivities and relaxations of superlattices", "settings": "PAW at 520 eV. Each layer is relaxed in r²SCAN as a strained bulk crystal. Its band edges are those of a dielectric-dependent hybrid, which is PBE0 with its share of exact exchange set once to the inverse of the layer's electronic permittivity in r²SCAN. r²SCAN adds the shifts from a finer k-mesh and from spin–orbit coupling. The potentials at the atoms of an r²SCAN superlattice line up the two layers, whose middles are held while the interfaces relax, and the barriers are the mean of its two interfaces'."}, "check_against_measurements": {"summary": "The barrier for holes was compared with five measured junctions (Schafranek et al., 2011; Treske et al., 2015; Baniecki et al., 2017; Kim et al., 2019; Hoffmann et al., 2026), which are too few for a verdict. Two of the five are photoemission values that their authors think 0.3 and 0.4 eV too small, and two more junctions were left out since laboratories disagree. Its mean error was 0.58 eV in a value, more than the measured values' mean size of 0.34 eV, and 0.43 eV in a change between two junctions, which beats predicting no change (0.73 eV) only through one of the five. Two barriers calculated as 1.1 eV were measured as 0.16 and 0.30 eV, and one calculated as −0.54 eV as 0.15 eV. HSE06, which hadn't been chosen beforehand, did better on the same five, with 0.37 eV in a value and 0.16 eV in a change. The barrier for electrons did worse than predicting no change, with a mean error of 1.2 eV on six junctions, whose values were derived from valence offsets and gaps, or from tunnelling fits that their authors call underestimates (Kim et al., 2017 and 2019; Cho et al., 2021). Alloys and the gaps are unchecked.", "properties": {"barrier for holes": {"bar": "missed, with too few cases, an error in a change of 0.43 eV, against a bar of 0.35 and 0.73 for predicting no change, and an error in a value of 0.58 eV, against a bar of 0.17", "least_change_taken_as_resolved": "0.75 eV"}}, "failed": {"barrier for electrons": "an error in a change of 0.83 eV, against a bar of 0.13 and 0.27 for predicting no change"}}, "warnings": "An alloy is one small ordered cell, the interfaces are undoped, and the atoms don't vibrate. Whether a layer could be grown, or would relax its strain, separate or take another structure, is untested. Each bulk layer keeps a centre of inversion, so a ferroelectric is calculated unpolarised. The superlattice's free planes can polarise. In five junctions with a titanate, barring their moves in the plane changed the r²SCAN line-up by up to 0.05 eV. Relaxed in the DFT code's r²SCAN, eleven alloys' lattice constants lay from 0.1% below to 0.8% above the interpolated ones, so an alloy's strains can be out by that much. Two B cations in equal amounts are in rock-salt order, whose gap may be far from a random alloy's. The layers share an AO plane at one interface and a BO₂ plane at the other, and the barriers are the mean of the two. Those planes leave no charge even where the cations' valences differ, so any electron gas is left out.", "definitions": "The barrier for electrons is the second layer's conduction edge less the first's, and that for holes is the first's valence edge less the second's. Of the four methods, the last is the result, and the only one that the check against measurements speaks of. The substrate only sets the lattice in the plane. Strain is positive under tension, against a lattice that in an alloy is interpolated linearly between calculated ones.", "barriers_from_the_first_layer_into_the_second_eV": {"r²SCAN": {"electrons": -0.572, "holes": 0.254}, "HSE06": {"electrons": -0.521, "holes": 0.39}, "dielectric-dependent hybrid": {"electrons": -0.476, "holes": 0.344}, "that hybrid with spin–orbit coupling": {"electrons": -0.463, "holes": 0.33}}, "calculated_alignment": "staggered (type II)", "layers": [{"material": "PbSnO₃", "is_an_ordered_model_of_an_alloy": false, "strains_along_the_cell_vectors_in_the_plane_percent": [0.0, 0.0], "principal_strains_in_the_plane_percent": [0.0, 0.0], "strain_along_the_growth_percent": -0.24, "mean_bonds_A": {"Sn–O": 2.066}, "mean_B_O_B_angles_degrees": {"in the plane": 160.4, "across the plane": 159.3}, "electronic_permittivity_r2scan": 5.58, "share_of_exact_exchange": 0.179, "orbitals_of_the_edges_r2scan": {"valence": {"O 2p": 0.794, "Pb 6s": 0.194, "Pb 6p": 0.005}, "conduction": {"O 2s": 0.125, "O 2p": 0.263, "Sn 5s": 0.56, "Pb 6s": 0.045, "Pb 6p": 0.006}}, "gap_eV": {"r²SCAN": 2.191, "HSE06": 2.878, "dielectric-dependent hybrid": 3.022, "that hybrid with spin–orbit coupling": 3.003}, "structure_before_relaxing_A": {"symbols": ["O", "O", "O", "O", "O", "O", "O", "O", "O", "O", "O", "O", "Sn", "Sn", "Sn", "Sn", "Pb", "Pb", "Pb", "Pb"], "cell": [[5.759, 0.0, 0.0], [0.0, 5.759, 0.0], [0.0, 0.0, 8.144]], "positions": [[1.295775, 1.583725, -0.203611], [4.175275, 1.295775, 0.203611], [1.583725, 4.463225, -0.203611], [4.463225, 4.175275, 0.203611], [0.287934, 0.0, 2.036], [2.591566, 2.8795, 2.036], [1.295775, 1.583725, 4.275611], [4.175275, 1.295775, 3.868389], [1.583725, 4.463225, 4.275611], [4.463225, 4.175275, 3.868389], [-0.287934, 0.0, 6.108], [3.167434, 2.8795, 6.108], [0.0, 0.0, 0.0], [2.8795, 2.8795, 0.0], [0.0, 0.0, 4.072], [2.8795, 2.8795, 4.072], [2.8795, 0.0, 2.036], [0.0, 2.8795, 2.036], [2.8795, 0.0, 6.108], [0.0, 2.8795, 6.108]]}, "structure_after_relaxing_A": {"symbols": ["O", "O", "O", "O", "O", "O", "O", "O", "O", "O", "O", "O", "Sn", "Sn", "Sn", "Sn", "Pb", "Pb", "Pb", "Pb"], "cell": [[5.759, 0.0, 0.0], [0.0, 5.759, 0.0], [0.0, 0.0, 8.124748]], "positions": [[1.300225, 1.57681, 7.831419], [4.179725, 1.30269, 0.293329], [1.579275, 4.45631, 7.831419], [4.458775, 4.18219, 0.293329], [0.369822, 0.029134, 2.031187], [2.509678, 2.908634, 2.031187], [1.300225, 1.57681, 4.355703], [4.179725, 1.30269, 3.769045], [1.579275, 4.45631, 4.355703], [4.458775, 4.18219, 3.769045], [5.389178, -0.029134, 6.093561], [3.249322, 2.850366, 6.093561], [0.0, -0.0, 0.0], [2.8795, 2.8795, 0.0], [0.0, -0.0, 4.062374], [2.8795, 2.8795, 4.062374], [2.92934, -0.06949, 2.031187], [-0.04984, 2.81001, 2.031187], [2.82966, 0.06949, 6.093561], [0.04984, 2.94899, 6.093561]]}}, {"material": "KTa₀.₂₅Nb₀.₇₅O₃", "is_an_ordered_model_of_an_alloy": true, "strains_along_the_cell_vectors_in_the_plane_percent": [1.95, 1.95], "principal_strains_in_the_plane_percent": [1.95, 1.95], "strain_along_the_growth_percent": -0.69, "mean_bonds_A": {"Ta–O": 2.016, "Nb–O": 2.019}, "mean_B_O_B_angles_degrees": {"in the plane": 180.0, "across the plane": 180.0}, "electronic_permittivity_r2scan": 5.62, "share_of_exact_exchange": 0.178, "orbitals_of_the_edges_r2scan": {"valence": {"O 2p": 1.0}, "conduction": {"Ta 5d": 0.018, "Nb 4d": 0.982}}, "gap_eV": {"r²SCAN": 1.873, "HSE06": 2.747, "dielectric-dependent hybrid": 2.89, "that hybrid with spin–orbit coupling": 2.87}, "structure_before_relaxing_A": {"symbols": ["O", "O", "O", "O", "O", "O", "O", "O", "O", "O", "O", "O", "Ta", "Nb", "Nb", "Nb", "K", "K", "K", "K"], "cell": [[5.759, 0.0, 0.0], [0.0, 5.759, 0.0], [0.0, 0.0, 7.897091]], "positions": [[1.295775, 1.583725, -0.197425], [4.175275, 1.295775, 0.197425], [1.583725, 4.463225, -0.197425], [4.463225, 4.175275, 0.197425], [0.287954, 0.0, 1.974273], [2.591546, 2.8795, 1.974273], [1.295775, 1.583725, 4.14597], [4.175275, 1.295775, 3.751121], [1.583725, 4.463225, 4.14597], [4.463225, 4.175275, 3.751121], [-0.287954, 0.0, 5.922818], [3.167454, 2.8795, 5.922818], [0.0, 0.0, 0.0], [2.8795, 2.8795, 0.0], [0.0, 0.0, 3.948545], [2.8795, 2.8795, 3.948545], [2.8795, 0.0, 1.974273], [0.0, 2.8795, 1.974273], [2.8795, 0.0, 5.922818], [0.0, 2.8795, 5.922818]]}, "structure_after_relaxing_A": {"symbols": ["O", "O", "O", "O", "O", "O", "O", "O", "O", "O", "O", "O", "Ta", "Nb", "Nb", "Nb", "K", "K", "K", "K"], "cell": [[5.759, 0.0, 0.0], [0.0, 5.759, 0.0], [-2e-06, -5e-05, 7.934208]], "positions": [[1.43657, 1.436553, 7.934112], [4.322384, 1.436615, 8.8e-05], [1.436614, 4.322335, 7.93412], [4.322428, 4.322397, 9.7e-05], [9.3e-05, 5e-06, 1.984331], [2.879412, 2.879491, 1.981369], [1.440489, 1.440468, 3.967216], [4.318451, 1.440484, 3.967007], [1.440546, 4.318466, 3.967201], [4.318508, 4.318482, 3.966992], [5.758904, -5.5e-05, 5.949878], [2.879585, 2.879459, 5.95284], [0.0, -0.0, -0.0], [2.8795, 2.8795, -0.0], [-1e-06, -2.5e-05, 3.967104], [2.879499, 2.879475, 3.967104], [2.879454, -5.9e-05, 1.986965], [3.6e-05, 2.879448, 1.987006], [2.879543, 9e-06, 5.947243], [-3.9e-05, 2.879501, 5.947203]]}}], "superlattice": {"thicknesses_A": {"KTa₀.₂₅Nb₀.₇₅O₃": 21.8, "PbSnO₃": 26.4}, "atoms_held": [1, 3, 6, 8, 11, 14, 17, 20, 23, 26, 29, 31, 34, 36, 39, 42, 45, 48, 51, 53, 56, 59, 63, 66, 70, 73, 76, 79, 82, 85, 89, 92, 95, 98, 102, 105, 108, 111, 115, 118], "structure_before_relaxing_A": {"symbols": ["O", "O", "O", "O", "O", "O", "O", "O", "O", "O", "O", "O", "O", "O", "O", "O", "O", "O", "O", "O", "O", "O", "O", "O", "O", "O", "O", "O", "O", "O", "O", "O", "O", "Ta", "Ta", "Ta", "Nb", "Nb", "Nb", "Nb", "Nb", "Nb", "Nb", "Nb", "K", "K", "K", "K", "K", "K", "K", "K", "K", "K", "K", "O", "O", "O", "O", "O", "O", "O", "O", "O", "O", "O", "O", "O", "O", "O", "O", "O", "O", "O", "O", "O", "O", "O", "O", "O", "O", "O", "O", "O", "O", "O", "O", "O", "O", "O", "O", "O", "O", "O", "Sn", "Sn", "Sn", "Sn", "Sn", "Sn", "Sn", "Sn", "Sn", "Sn", "Sn", "Sn", "Sn", "Pb", "Pb", "Pb", "Pb", "Pb", "Pb", "Pb", "Pb", "Pb", "Pb", "Pb", "Pb", "Pb"], "cell": [[5.759, 0.0, 0.0], [0.0, 5.759, 0.0], [-6e-06, -0.000138, 48.224503]], "positions": [[1.436567, 1.436466, 48.224407], [1.43657, 1.436553, 7.934112], [1.436568, 1.436503, 15.86832], [4.322382, 1.436565, 7.934296], [4.32238, 1.436515, 15.868504], [1.436611, 4.322248, 48.224415], [1.436614, 4.322335, 7.93412], [1.436612, 4.322285, 15.868328], [4.322426, 4.322347, 7.934305], [4.322424, 4.322297, 15.868513], [9.3e-05, 5e-06, 1.984331], [9.1e-05, 5.758955, 9.918539], [8.9e-05, 5.758905, 17.852747], [2.879412, 2.879491, 1.981369], [2.87941, 2.879441, 9.915577], [2.879408, 2.879391, 17.849785], [1.440489, 1.440468, 3.967216], [1.440487, 1.440418, 11.901424], [1.440485, 1.440368, 19.835632], [4.318451, 1.440484, 3.967007], [4.318449, 1.440434, 11.901215], [4.318447, 1.440384, 19.835423], [1.440546, 4.318466, 3.967201], [1.440544, 4.318416, 11.901409], [1.440542, 4.318366, 19.835617], [4.318508, 4.318482, 3.966992], [4.318506, 4.318432, 11.9012], [4.318504, 4.318382, 19.835408], [5.758904, 5.758945, 5.949878], [5.758902, 5.758895, 13.884086], [2.879585, 2.879459, 5.95284], [2.879583, 2.879409, 13.887048], [2.879581, 2.879359, 21.821256], [0.0, 0.0, -0.0], [5.758998, 5.75895, 7.934208], [5.758996, 5.7589, 15.868416], [2.879498, 2.87945, 7.934208], [2.879496, 2.8794, 15.868416], [-1e-06, 5.758975, 3.967104], [5.758997, 5.758925, 11.901312], [5.758995, 5.758875, 19.83552], [2.879499, 2.879475, 3.967104], [2.879497, 2.879425, 11.901312], [2.879495, 2.879375, 19.83552], [2.879454, 5.758941, 1.986965], [2.879452, 5.758891, 9.921173], [2.87945, 5.758841, 17.855381], [3.6e-05, 2.879448, 1.987006], [3.4e-05, 2.879398, 9.921214], [3.2e-05, 2.879348, 17.855422], [2.879543, 9e-06, 5.947243], [2.879541, 5.758959, 13.881451], [5.758961, 2.879501, 5.947203], [5.758959, 2.879451, 13.881411], [5.758957, 2.879401, 21.815619], [1.30022, 1.576672, 23.55693], [1.30022, 1.576672, 31.681678], [1.30022, 1.576672, 39.806426], [4.17972, 1.302552, 24.143588], [4.17972, 1.302552, 32.268336], [4.17972, 1.302552, 40.393084], [4.179725, 1.30269, 0.293329], [1.579269, 4.456172, 23.55693], [1.579269, 4.456172, 31.681678], [1.579269, 4.456172, 39.806426], [4.45877, 4.182052, 24.143588], [4.45877, 4.182052, 32.268336], [4.45877, 4.182052, 40.393084], [4.458775, 4.18219, 0.293329], [0.369817, 0.028997, 25.881446], [0.369817, 0.028997, 34.006194], [0.369817, 0.028997, 42.130942], [2.509672, 2.908496, 25.881446], [2.509672, 2.908496, 34.006194], [2.509672, 2.908497, 42.130942], [1.30022, 1.576672, 28.205962], [1.30022, 1.576672, 36.33071], [1.30022, 1.576672, 44.455458], [4.17972, 1.302552, 27.619304], [4.17972, 1.302552, 35.744052], [4.17972, 1.302552, 43.8688], [1.579269, 4.456172, 28.205962], [1.579269, 4.456172, 36.33071], [1.579269, 4.456172, 44.455458], [4.45877, 4.182052, 27.619304], [4.45877, 4.182052, 35.744052], [4.45877, 4.182052, 43.8688], [5.389172, 5.729728, 21.819072], [5.389172, 5.729729, 29.94382], [5.389173, 5.729728, 38.068568], [5.389172, 5.729728, 46.193316], [3.249316, 2.850228, 29.94382], [3.249316, 2.850228, 38.068568], [3.249316, 2.850228, 46.193316], [5.758995, 5.758862, 23.850259], [5.758995, 5.758863, 31.975007], [5.758995, 5.758862, 40.099755], [2.879495, 2.879362, 23.850259], [2.879495, 2.879362, 31.975007], [2.879495, 2.879362, 40.099755], [2.8795, 2.8795, 0.0], [5.758995, 5.758862, 27.912633], [5.758995, 5.758863, 36.037381], [-5e-06, 5.758862, 44.162129], [2.879495, 2.879362, 27.912633], [2.879495, 2.879362, 36.037381], [2.879495, 2.879362, 44.162129], [2.929334, 5.689373, 25.881446], [2.929335, 5.689373, 34.006194], [2.929334, 5.689372, 42.130942], [5.709154, 2.809872, 25.881446], [5.709155, 2.809872, 34.006194], [5.709154, 2.809872, 42.130942], [2.829654, 0.069353, 21.819072], [2.829654, 0.069353, 29.94382], [2.829654, 0.069353, 38.068568], [2.829654, 0.069353, 46.193316], [0.049835, 2.948852, 29.94382], [0.049835, 2.948852, 38.068568], [0.049835, 2.948852, 46.193316]]}, "structure_after_relaxing_A": {"symbols": ["O", "O", "O", "O", "O", "O", "O", "O", "O", "O", "O", "O", "O", "O", "O", "O", "O", "O", "O", "O", "O", "O", "O", "O", "O", "O", "O", "O", "O", "O", "O", "O", "O", "Ta", "Ta", "Ta", "Nb", "Nb", "Nb", "Nb", "Nb", "Nb", "Nb", "Nb", "K", "K", "K", "K", "K", "K", "K", "K", "K", "K", "K", "O", "O", "O", "O", "O", "O", "O", "O", "O", "O", "O", "O", "O", "O", "O", "O", "O", "O", "O", "O", "O", "O", "O", "O", "O", "O", "O", "O", "O", "O", "O", "O", "O", "O", "O", "O", "O", "O", "O", "Sn", "Sn", "Sn", "Sn", "Sn", "Sn", "Sn", "Sn", "Sn", "Sn", "Sn", "Sn", "Sn", "Pb", "Pb", "Pb", "Pb", "Pb", "Pb", "Pb", "Pb", "Pb", "Pb", "Pb", "Pb", "Pb"], "cell": [[5.759, 0.0, 0.0], [0.0, 5.759, 0.0], [-6e-06, -0.000138, 48.224503]], "positions": [[1.426478, 1.399573, 48.05503], [1.43657, 1.436553, 7.934112], [1.418136, 1.403837, 15.861446], [4.322382, 1.436565, 7.934296], [4.34524, 1.410448, 15.874371], [1.4179, 4.36282, 48.050082], [1.436614, 4.322335, 7.93412], [1.455707, 4.293899, 15.85472], [4.322426, 4.322347, 7.934305], [4.300914, 4.29143, 15.873214], [0.051462, 0.000652, 1.96889], [9.1e-05, 5.758955, 9.918539], [0.002852, 5.725396, 17.846909], [2.790167, 2.884693, 2.032814], [2.87941, 2.879441, 9.915577], [2.826777, 2.861349, 17.83859], [1.403711, 1.413989, 3.998763], [1.440487, 1.440418, 11.901424], [1.407429, 1.406393, 19.861318], [4.293002, 1.463224, 3.957797], [4.318449, 1.440434, 11.901215], [4.29132, 1.463361, 19.763824], [1.404469, 4.351591, 4.000587], [1.440544, 4.318416, 11.901409], [1.407084, 4.338998, 19.866347], [4.29297, 4.302192, 3.959069], [4.318506, 4.318432, 11.9012], [4.271726, 4.309937, 19.775742], [5.728806, 5.760794, 5.957827], [5.758902, 5.758895, 13.884086], [2.866685, 2.880625, 5.959174], [2.879583, 2.879409, 13.887048], [2.966613, 2.824179, 21.775524], [-0.03192, 0.014763, 0.020439], [5.758998, 5.75895, 7.934208], [5.76363, 5.908144, 15.864364], [2.879498, 2.87945, 7.934208], [2.880365, 3.038982, 15.865835], [5.941542, 5.762056, 3.991421], [5.758997, 5.758925, 11.901312], [5.922467, 5.761578, 19.82441], [3.061552, 2.88294, 3.955785], [2.879497, 2.879425, 11.901312], [3.05838, 2.892651, 19.819549], [2.922942, 5.766148, 1.993312], [2.879452, 5.758891, 9.921173], [2.919826, 5.810713, 17.832319], [0.053852, 2.888057, 1.991502], [3.4e-05, 2.879398, 9.921214], [0.049061, 2.918291, 17.837149], [2.928528, 0.00149, 5.971399], [2.879541, 5.758959, 13.881451], [5.802837, 2.880834, 5.973059], [5.758959, 2.879451, 13.881411], [5.816418, 2.903645, 21.82409], [1.332373, 1.544966, 23.735176], [1.30022, 1.576672, 31.681678], [1.284215, 1.588667, 39.830749], [4.12217, 1.214314, 23.926064], [4.17972, 1.302552, 32.268336], [4.159767, 1.28226, 40.381097], [4.373593, 1.430644, 0.037229], [1.682211, 4.531315, 23.659659], [1.579269, 4.456172, 31.681678], [1.593456, 4.468685, 39.827732], [4.492274, 4.145429, 24.020013], [4.45877, 4.182052, 32.268336], [4.479468, 4.15822, 40.380443], [4.357496, 4.355063, 0.025606], [0.315873, -0.164309, 25.882274], [0.369817, 0.028997, 34.006194], [0.347484, 0.033947, 42.131676], [2.583943, 3.025194, 25.884719], [2.509672, 2.908496, 34.006194], [2.529308, 2.907304, 42.130928], [1.267747, 1.61468, 28.1304], [1.30022, 1.576672, 36.33071], [1.233695, 1.633394, 44.397578], [4.149325, 1.267274, 27.650908], [4.17972, 1.302552, 35.744052], [4.106196, 1.220371, 43.954139], [1.618156, 4.489731, 28.177169], [1.579269, 4.456172, 36.33071], [1.661261, 4.53168, 44.387078], [4.522306, 4.123626, 27.68821], [4.45877, 4.182052, 35.744052], [4.544566, 4.086275, 43.983625], [5.561025, 5.746048, 21.768311], [5.400076, 5.721287, 29.946315], [5.389173, 5.729728, 38.068568], [5.553521, 5.734713, 46.209743], [3.242418, 2.854611, 29.949005], [3.249316, 2.850228, 38.068568], [3.16415, 2.812024, 46.18978], [5.789416, 5.752243, 23.834657], [5.758995, 5.758863, 31.975007], [5.747754, 5.754091, 40.09646], [2.875336, 2.867964, 23.841979], [2.879495, 2.879362, 31.975007], [2.887937, 2.877178, 40.095969], [2.88043, 2.896027, 0.007096], [5.745847, 5.772843, 27.915883], [5.758995, 5.758863, 36.037381], [0.005033, 5.751129, 44.166216], [2.898251, 2.867334, 27.920128], [2.879495, 2.879362, 36.037381], [2.862456, 2.874768, 44.162622], [2.836326, 5.620256, 25.83417], [2.929335, 5.689373, 34.006194], [2.885023, 5.680333, 42.141066], [5.751052, 2.948021, 25.880691], [5.709155, 2.809872, 34.006194], [5.739006, 2.784611, 42.137967], [2.971322, 0.094012, 21.965377], [2.838031, 0.060326, 29.939807], [2.829654, 0.069353, 38.068568], [2.835964, 0.084889, 46.222635], [0.040242, 2.96717, 29.928514], [0.049835, 2.948852, 38.068568], [-0.05765, 2.946229, 46.225044]]}}, "run_times": ["r²SCAN relaxation of a strained layer in the DFT code, 4 runs (20 atoms): 45 to 133 s each on 16 vCPUs (AMD EPYC, Intel Xeon).", "r²SCAN bands and permittivity of a strained layer in the DFT code (20 atoms): 135 s on 16 vCPUs (AMD EPYC).", "r²SCAN, HSE06, dielectric-dependent hybrid and spin–orbit levels of a strained layer in the DFT code, 2 runs (20 atoms): 162 to 190 s each on 16 vCPUs (AMD EPYC).", "r²SCAN bands and permittivity of a strained layer in the DFT code (20 atoms): 617 s on 16 vCPUs (Intel Xeon).", "r²SCAN relaxation of the superlattice (120 atoms): 237 s on 16 vCPUs (AMD EPYC)."]}